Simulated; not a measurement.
{"formula": "Li3Nb4O12", "space_group": "P1", "property": "spontaneous polarisation and its reversal", "method": {"name": "r²SCAN, with a search for a non-polar structure from which the Berry phase could be followed, at 0 K", "program": "The DFT code, with our own scripts for that search", "known_error": "The error of these figures isn't known, since our tests against measurement counted no such run."}, "notes": ["Of six far references that were found, DFT was given only the two that a learned potential, PET-OMat, chose after relaxing each itself. No value here is the potential's.", "The remaining notes are on the crystal's structure and ground state.", "Where the moments lie on non-metals, the gap in r²SCAN can be far narrower than a hybrid functional's.", "r²SCAN can choose the wrong magnetic order, or give one to a crystal that really has none."], "caution": "Some of these results are doubtful; see the notes after them.", "structure": {"cell": {"a": 5.144, "b": 5.172, "c": 9.713, "alpha": 75.17, "beta": 75.68, "gamma": 60.6}, "sites": [["Li", "1a", 0, 0, 0], ["Li", "1a", 0.2586, 0.2603, 0.241], ["Li", "1a", 0.7342, 0.7717, 0.7417], ["Nb", "1a", 0.0666, 0.1506, 0.6737], ["Nb", "1a", 0.3401, 0.3747, 0.9182], ["Nb", "1a", 0.6148, 0.6181, 0.1674], ["Nb", "1a", 0.8782, 0.8715, 0.404], ["O", "1a", 0.0699, 0.4905, 0.5646], ["O", "1a", 0.0906, 0.7401, 0.82], ["O", "1a", 0.2409, 0.8649, 0.3079], ["O", "1a", 0.3356, 0.106, 0.8185], ["O", "1a", 0.3516, 0.5954, 0.0679], ["O", "1a", 0.4881, 0.89, 0.5723], ["O", "1a", 0.6012, 0.9837, 0.0635], ["O", "1a", 0.6086, 0.2311, 0.3081], ["O", "1a", 0.7254, 0.3588, 0.8178], ["O", "1a", 0.8619, 0.6031, 0.3103], ["O", "1a", 0.8645, 0.0648, 0.5705], ["O", "1a", 0.988, 0.3523, 0.066]], "relaxed_in": "r²SCAN", "starting_structure": "a calculated one from the Materials Project"}, "values": {"spontaneous_polarisation_μC_per_cm2": null, "switching_barrier_upper_bound_meV_per_atom": null, "polar_well_depth_upper_bound_meV_per_atom": null, "ideal_switching_field_upper_bound_MV_per_cm": null}, "ground_state": {"method": "r²SCAN", "program": "dft", "energy_above_hull_meV_per_atom": 87, "magnetic_order": "antiferromagnetic", "kind_of_order_is_decided_in_this_method": false}, "notes_on_the_results": {"notes": ["No polarisation or barrier is given. The reference is a non-polar structure halfway to the reversed crystal, but it came out with no gap, or one under 0.15 eV, which in a magnet may be a failing of the calculation. Each atom is taken straight to a nearby place of its kind in the reversed copy, so routes on which a group turns far, and most on which layers slide, aren't tried.", "Relaxed with its symmetry held, the reference has space group R-3, and came out 104 meV per atom above the crystal.", "With its own axes and origin, it has a = 5.316 Å and c = 28.177 Å, with Li at 3a (0, 0, 0), Li at 6c (0, 0, 0.2746), Nb at 6c (0, 0, 0.1266), Nb at 6c (0, 0, 0.3809), O at 9d (0.5, 0, 0.5), O at 9e (0.5, 0, 0) and O at 18f (0.009, 0.3999, 0.7479).", "The calculations for this reference didn't settle, so no depth is given for the polar well.", "The search went on to far references, which take a large shear, or a shift of over 1.2 Å for some atom or 0.56 Å as a root mean square. Their paths' values are printed only for comparison, since a real crystal may well not switch by so long a route.", "A far one, in space group P-1, lies 41.9 meV per atom above the crystal. Its unrelaxed path's barrier is 240 meV per atom, and it carries 116 μC/cm².", "A far one, in space group P-1, lies 64.0 meV per atom above the crystal. It gives no polarisation, since a point on the way to it came out with no gap, or one under 0.15 eV, which in a magnet may be a failing of the calculation.", "The remaining notes are on the crystal's structure and ground state.", "The crystal's relaxation began in space group R3 with 19 atoms in the primitive cell, and didn't keep that symmetry.", "Against the structure on which the magnetic orders were first compared, the lowest one's relaxation strains the crystal by up to 1.3% and shifts atoms by up to 0.19 Å."]}, "run_times": {"this_property": ["r²SCAN relaxation, 7 runs (38 atoms): from 21 s (54 k-points, spin-polarised, 2 steps) to 2.8 min (54 k-points, spin-polarised, 15 steps) on 16 vCPUs (AMD EPYC), summing to 8.1 min.", "r²SCAN single point, 3 runs (38 atoms): from 36 s to 74 s (both of those: 96 k-points, spin-polarised) on 16 vCPUs (AMD EPYC), summing to 2.9 min.", "The learned potential PET-OMat, screening of polarisation-switching paths (38 atoms, 6 paths): 38 s on 4 vCPUs (Intel Xeon).", "r²SCAN single point with band energies, 5 runs (38 atoms, 96 k-points, spin-polarised): from 41 s (bands at 15 k-points) to 2.5 min (bands at 190 k-points) on 16 vCPUs (AMD EPYC), summing to 6.2 min.", "r²SCAN single point with Berry-phase polarisation, 17 runs (38 atoms, 45 k-points, spin-polarised): 2.2 to 5.0 min each on 16 vCPUs (AMD EPYC), summing to 61 min.", "r²SCAN single point with Berry-phase polarisation, stopped by an error, 2 runs (38 atoms, 45 k-points, spin-polarised): 2.1 to 2.7 min each on 16 vCPUs (AMD EPYC).", "Together these used 22 vCPU-hours."]}}